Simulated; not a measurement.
{"formula": "Rb2PbCdF6", "space_group": "Fm-3m", "property": "spin–orbit splittings at the band edges", "method": {"name": "r²SCAN with spin–orbit coupling", "program": "dft", "known_error": "In our tests on 11 semiconductors with no atom heavier than tellurium, r²SCAN's split-off energies were typically 5% under the measured ones (in Carrier and Wei, arXiv:cond-mat/0403409), while its gaps are usually too narrow, and its spin splittings have had only one test against measurement (Sakano et al., arXiv:1205.3005)."}, "notes": ["The bands, and so the gap, were made self-consistent with spin–orbit coupling, with no atom moved.", "The crystal has an inversion, which with time reversal keeps every level twofold, so no band's spins are split.", "The remaining notes are on the crystal's structure and ground state.", "Without spin–orbit coupling, the gap in r²SCAN of a halide of Tl or Pb is typically about 10% too narrow.", "With spin–orbit coupling a gap in r²SCAN is usually too narrow, so it needn't be nearer the real one than the gap without."], "structure": {"cell": {"a": 9.205}, "sites": [["Rb", "8c", 0.25, 0.25, 0.25], ["Pb", "4a", 0, 0, 0], ["Cd", "4b", 0.5, 0.5, 0.5], ["F", "24e", 0.26, 0, 0]], "relaxed_in": "r²SCAN", "starting_structure": "a calculated one from the Alexandria database"}, "values": {"r²SCAN_gap_without_the_coupling_eV": 4.06, "r²SCAN_gap_with_the_coupling_eV": 3.83, "valence_top_at": "X", "conduction_bottom_at": "L", "valence_spin_splitting_meV": 0, "valence_spin_splitting_coefficient_α_eV_Å": 0, "conduction_spin_splitting_meV": 0, "conduction_spin_splitting_coefficient_α_eV_Å": 0}, "ground_state": {"method": "r²SCAN", "program": "dft", "energy_above_hull_meV_per_atom": 33, "magnetic_order": "none"}, "notes_on_the_results": {"notes": ["Without the coupling, neither edge is a threefold level that lies clear of the other bands, so no split-off energy is given."]}, "run_times": {"this_property": ["r²SCAN+SOC single point with band energies (10 atoms, 4×4×4 k-mesh, with a search for the band edges over many further k-points): 8 s on 16 vCPUs (Intel Xeon)."]}}